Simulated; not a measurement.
{"formula": "Sc2Fe3Ru", "space_group": "P6_3/mmc", "property": "relaxed structure and formation energy", "method": {"name": "r²SCAN", "program": "dft", "known_error": "On magnetic metals in our tests, it missed measured formation enthalpies by 0.08 eV per atom and volumes by 2% on average. Its competing phases and elements may have used any of our builds. Put on one zero, their energies agreed within 0.13 meV per atom in nine of ten, but about one magnetic run in fifty ended in another state."}, "notes": ["A learned potential took the relaxation's first steps, and DFT finished it. No distortion of lower symmetry was looked for, except any that an order of spins or orbitals brings, so the crystal may be unstable against one.", "The hull is built from a list of measured and predicted phases of these elements, in the same method. Most of those were relaxed by a learned potential and then loosely by DFT, which in a few left the potential's cell as it was.", "In our tests the cohesive energies of 22 transition metals missed by 0.4 eV per atom on average, and a compound carries its elements' errors in proportion.", "The states at the Fermi level are averaged over about 0.1 eV.", "The formation energy is relative to hcp Sc (ferromagnetic in r²SCAN, unlike the real metal; the moments lower that metal by about 40 meV per Sc atom), ferromagnetic bcc Fe and hcp Ru.", "The relaxed crystal is itself among the listed phases, one from the Materials Project.", "r²SCAN puts the magnetic metals Cr, Fe and Co too low in energy beside many of their compounds, so one that has been made can seem unstable, most of all where that element is among its competing phases. In our tests, the formation energies of CoSb, Co₂P, Zr₂Co, HfCo₂, FeGe, FeSi and Cr₃Si lay about 0.1 to 0.2 eV per atom above measured ones, but those of Pt's alloys with Cr or Fe (CrPt₃, FePt, FePt₃ and Fe₃Pt) lay about as far below.", "r²SCAN can give a metal moments that are too large, or that the real one lacks, and can choose the wrong order."], "caution": "Some of these results are doubtful; see the notes after them.", "values": {"formation_energy_eV_per_atom": -0.256, "energy_above_hull_meV_per_atom": 21, "cohesive_energy_eV_per_atom": 4.98, "band_gap_eV": 0.0, "states_at_fermi_level_per_eV_per_atom": 0.44, "unenhanced_sommerfeld_coefficient_mJ_per_K2_per_mol_of_atoms": 1.03, "density_g_per_cm3": 6.56, "volume_Å3_per_atom": 15.13, "magnetic_order": "ferrimagnetic", "kind_of_order_is_decided_in_this_method": true, "net_moment_μB_per_formula_unit": 6.25, "dimensions_of_bonding": 3, "is_polar": false, "nearest_neighbours_Å": {"Fe–Fe": 2.46, "Fe–Ru": 2.56, "Sc–Ru": 2.93}, "neighbours": {"Sc": "3 Ru at 2.93 Å, 9 Fe (6 at 2.95 and 3 at 2.98 Å) and 4 Sc (3 at 3.07 and 1 at 3.14 Å)", "Fe": "4 Fe (2 at 2.46 and 2 at 2.54 Å), 2 Ru at 2.56 Å and 6 Sc (4 at 2.95 and 2 at 2.98 Å) [icosahedron]", "Ru": "6 Fe at 2.56 Å and 6 Sc at 2.93 Å [icosahedron]"}, "lowest_mixture_of_other_formulas": [{"formula": "Sc3Ru2", "space_group": "I4/mmm", "share_of_atoms": 0.417, "formation_energy_eV_per_atom": -0.564, "structure_is_by_analogy": true}, {"formula": "Sc6Fe23", "space_group": "Fm-3m", "share_of_atoms": 0.403, "formation_energy_eV_per_atom": -0.105, "structure_is_by_analogy": true}, {"formula": "Fe", "share_of_atoms": 0.181}], "energy_above_that_mixture_meV_per_atom": 21}, "structure": {"cell": {"a": 4.998, "c": 8.39}, "sites": [["Sc", "4f", "1/3", "2/3", 0.0631], ["Fe", "6h", 0.8304, 0.6608, 0.25], ["Ru", "2a", 0, 0, 0]], "relaxed_in": "r²SCAN", "before_relaxation": {"source": "a calculated one from the Materials Project", "space_group": "P6_3/mmc", "cell": {"a": 4.936, "c": 8.351}, "sites": [["Sc", "4f", "1/3", "2/3", 0.0633], ["Fe", "6h", 0.8279, 0.6558, 0.25], ["Ru", "2a", 0, 0, 0]]}}, "notes_on_the_results": {"notes": ["Another structure of this formula, one from Alexandria in space group R-3m, lies 20 meV per atom below the crystal. That structure has a formation energy of −0.276 eV per atom and 15.1 Å³ per atom, and is listed with 6 atoms in its primitive cell. On its own mesh of k-points, that structure's gap is zero in r²SCAN."]}, "run_times": {"relaxation_and_ground_state": ["r²SCAN single point (12 atoms, 75 k-points, spin-polarised): 28 s on 4 vCPUs (Intel Xeon Platinum 8375C).", "r²SCAN relaxation (12 atoms, 320 k-points, spin-polarised, 6 steps): 47 s on 4 vCPUs (Intel Xeon 6975P-C).", "r²SCAN single point, 6 runs (12 atoms, light settings): from 8 s (245 k-points) to 22 s (245 k-points, spin-polarised) on 4 vCPUs, summing to 88 s.", "r²SCAN single point, 8 runs (spin-polarised): from 13 s (24 atoms, 120 k-points, light settings) to 44 s (24 atoms, 300 k-points) on 16 vCPUs (AMD EPYC), summing to 3.0 min.", "r²SCAN single point (12 atoms, 600 k-points, spin-polarised): 18 s on 16 vCPUs (AMD EPYC).", "r²SCAN relaxation, 3 runs (spin-polarised): from 23 s to 58 s (both of those: 12 atoms, 320 k-points, 6 steps) on 16 vCPUs (AMD EPYC), summing to 2.3 min.", "r²SCAN single point with band energies (12 atoms, 600 k-points, bands at 125 k-points, spin-polarised): 17 s on 16 vCPUs (AMD EPYC).", "Together these used 1.7 vCPU-hours."]}}